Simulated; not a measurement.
{"formula": "Ba2Mg6Si3", "space_group": "P-62m", "property": "electric field gradients and quadrupole couplings", "method": {"name": "r²SCAN", "program": "dft", "known_error": "In our tests on 74 crystals, 83 quadrupole couplings of various elements lay typically 10% from the measured ones, and within 25% four times in five, though small ones can be far off."}, "notes": ["The gradients are for atoms at rest. Vzz is the tensor's principal value of largest size. A coupling is the size of eQVzz/h, for the isotope's tabulated quadrupole moment Q (Stone, IAEA, INDC(NDS)-0833, 2021). A site's number counts its element's sites in the structure's order."], "caution": "Some of these results are doubtful; see the notes after them.", "structure": {"cell": {"a": 8.461, "c": 4.608}, "sites": [["Ba", "2c", "1/3", "2/3", 0], ["Mg", "3f", 0.2034, 0, 0], ["Mg", "3g", 0.7032, 0, 0.5], ["Si", "3g", 0.365, 0, 0.5]], "relaxed_in": "r²SCAN", "starting_structure": "a calculated one from the Alexandria database"}, "values": {"sites": {"Ba": {"Vzz_1e21_V_per_m2": -2.97, "asymmetry": 0.0, "isotope": "137Ba", "quadrupole_coupling_size_MHz": 17.0, "highest_NQR_line_MHz": 8.48}, "Mg1": {"Vzz_1e21_V_per_m2": 1.14, "asymmetry": 0.58, "Vzz_axis": "at right angles to c", "isotope": "25Mg", "quadrupole_coupling_size_MHz": 5.48, "highest_NQR_line_MHz": 1.55}, "Mg2": {"Vzz_1e21_V_per_m2": -1.23, "asymmetry": 0.39, "Vzz_axis": "at right angles to c", "isotope": "25Mg", "quadrupole_coupling_size_MHz": 5.91, "highest_NQR_line_MHz": 1.72}, "Si": {"Vzz_1e21_V_per_m2": -1.97, "asymmetry": 0.16}}}, "ground_state": {"method": "r²SCAN", "program": "dft", "energy_above_hull_meV_per_atom": 49, "magnetic_order": "none"}, "notes_on_the_results": {"notes": ["At Ba and Si, a coarser mesh of k-points may change the gradient by up to a quarter, or by 0.04 × 10²¹ V/m² where it is small."]}, "run_times": {"this_property": ["r²SCAN single point with electric field gradients (11 atoms, 896 k-points): 12 s on 16 vCPUs (AMD EPYC).", "r²SCAN single point with electric field gradients (11 atoms, 396 k-points): 28 s on 4 vCPUs (AMD EPYC).", "Together these used 5.1 vCPU-minutes."]}}